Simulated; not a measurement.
{"formula": "SrScS2F", "space_group": "P4/mmm", "property": "elastic stiffness", "method": {"name": "r²SCAN, from the stresses under strains of about 1% with the atoms relaxed, at 0 K", "program": "dft", "known_error": "In our tests of r²SCAN on semiconductors and insulators without moments, the bulk modulus was typically 6% from the measured one (167 crystals), and the shear modulus 4%, mostly too high (57)."}, "notes": ["The constants are the independent ones, in Voigt's notation, with x along a and y in the plane of a and b.", "The first three moduli are a polycrystal's, as Hill's means of Reuss's and Voigt's bounds, and they give the sound speeds and the Debye temperature. The hydrostatic bulk modulus is a single crystal's, in the limit of zero pressure. The minimum conductivity is Cahill's estimate of what vibrations alone would carry in the same solid fully disordered, at high temperature, and isn't the crystal's.", "An elastically stable crystal can still have unstable vibrations.", "The remaining notes are on the crystal's structure and ground state.", "The gap in r²SCAN is typically 20 to 30% too narrow, by our tests."], "values": {"bulk_modulus_GPa": 78.5, "shear_modulus_GPa": 46.2, "young_modulus_GPa": 116, "poisson_ratio": 0.25, "elastically_stable": true, "elastic_constants_GPa": {"C11": 154, "C12": 49.9, "C13": 25.7, "C33": 196, "C44": 31.8, "C66": 47.3}, "density_g_per_cm3": 3.46, "hydrostatic_bulk_modulus_GPa": 78.5, "bulk_modulus_bounds_GPa": [78.5, 78.5], "shear_modulus_bounds_GPa": [43.3, 49.0], "universal_anisotropy_index": 0.66, "bulk_over_shear_modulus": 1.7, "young_moduli_along_x_y_z_GPa": [136, 136, 189], "linear_compressibilities_along_x_y_z_per_TPa": [4.4, 4.4, 3.95], "longitudinal_sound_speed_km_per_s": 6.36, "transverse_sound_speed_km_per_s": 3.65, "mean_sound_speed_km_per_s": 4.05, "debye_temperature_K": 440, "minimum_lattice_thermal_conductivity_W_per_m_K": 1.0}, "structure": {"cell": {"a": 5.049, "c": 4.056}, "sites": [["Sr", "1a", 0, 0, 0], ["Sc", "1d", 0.5, 0.5, 0.5], ["S", "2e", 0, 0.5, 0.5], ["F", "1c", 0.5, 0.5, 0]], "relaxed_in": "r²SCAN", "starting_structure": "a calculated one from the Alexandria database"}, "ground_state": {"method": "r²SCAN", "program": "dft", "energy_above_hull_meV_per_atom": 60, "magnetic_order": "none"}, "run_times": {"this_property": ["r²SCAN relaxation in a fixed cell for the elastic constants, 4 runs (5 atoms, 160 k-points, 1 step): 8 s each on 4 vCPUs (AMD EPYC), summing to 32 s."]}}